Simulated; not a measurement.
{"formula": "Rb2SrMgH6", "space_group": "Fm-3m", "property": "orbital make-up of the electronic states", "method": {"name": "r²SCAN, with Löwdin's projections of the states", "program": "our DFT code", "known_error": "In our tests on 61 crystals, our DFT code and VASP agreed within 0.05 eV on a centre and 1 point on a share nine times in ten, but another choice of orbitals often changes a share by 10 to 60% of itself, and typically moves a centre by 0.1 eV, or by 0.3 for an early metal's d and 0.7 for a metal's p."}, "notes": ["Our DFT code projects the states on free atoms' orbitals, made orthogonal by Löwdin's method, and our own script averages over energy, so counts and shares are approximate.", "A shell's centre is the mean energy of the middle 80% of its filled states, over all its element's atoms, and its marks are the means around their 10% and 90% points. Its count includes its share of the bonds, so a formally empty shell has one too.", "Energies are from the valence-band top, and states are counted down to −12 eV, or −17 for Rb 4p. A shell may have gaps between its marks, so its centre is a mean and needn't be a level. Weight in a distant band can pull a mark far out, and the centre too.", "The shares of the highest filled and the lowest empty state are means over any states that are degenerate with them. Those within 0.3 eV can differ, since a flatter band nearby can outweigh that state.", "The rest of the states lies in shells that aren't named, such as most elements' outer s, or in no orbital, as between the atoms. Most metals' empty p shells aren't projected on, so their neighbours' counts and shares take in part of that weight.", "The empty d shell of Sr is projected on for the shares, and not for the counts.", "The d shell of Sr is wide enough to take in part of the neighbours' states, so its weight in the filled states can be too high.", "These states are calculated without spin–orbit coupling, which would split Rb 4p.", "The remaining notes are on the crystal's structure and ground state.", "The gap in r²SCAN is typically 20 to 30% too narrow, by our tests."], "values": {"filled_shells": {"Rb 4p": {"electrons_per_atom": 6.0, "centre_eV": -10.27, "lower_mark_eV": -10.4, "upper_mark_eV": -10.2}, "H 1s": {"electrons_per_atom": 1.7, "centre_eV": -1.08, "lower_mark_eV": -2.7, "upper_mark_eV": -0.1}}, "shares_within_0.3_eV_of_the_valence_band_top_percent": {"H 1s": 90, "Sr 4d": 5, "the rest": 5}, "shares_within_0.3_eV_of_the_conduction_band_bottom_percent": {"Sr 4d": 72, "H 1s": 2, "the rest": 27}, "shares_of_the_highest_filled_state_percent": {"H 1s": 95, "the rest": 4}, "shares_of_the_lowest_empty_state_percent": {"Sr 4d": 71, "the rest": 29}}, "structure": {"cell": {"a": 8.829}, "sites": [["Rb", "8c", 0.25, 0.25, 0.25], ["Sr", "4a", 0, 0, 0], ["Mg", "4b", 0.5, 0.5, 0.5], ["H", "24e", 0.2726, 0, 0]], "relaxed_in": "r²SCAN", "starting_structure": "a calculated one from the Open Quantum Materials Database"}, "ground_state": {"method": "r²SCAN", "program": "our DFT code", "energy_above_hull_meV_per_atom": 42, "magnetic_order": "none"}, "notes_on_the_results": {"notes": ["The highest energy at which Rb 4p holds most of the states is −10.12 eV, and the next band begins 6.15 eV above that."]}, "run_times": {"this_property": ["Our DFT code, r²SCAN single point with density of states, 2 runs (10 atoms, 5×5×5 k-mesh, 11×11×11 k-mesh for the density of states): 5 s each on 16 vCPUs (Intel Xeon).", "Of these, the runs added for the analysis of the shells (methods run: r²SCAN) used 80 vCPU-seconds.", "Of these, the runs added for the analysis of the band edges (methods run: r²SCAN) used 80 vCPU-seconds.", "A calculation may also rest on runs that weren't added for it."]}}